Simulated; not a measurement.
{"material": "amorphous SiO₂/largely crystalline HfO₂ with an oxide layer of 75% Ce and 25% Nb", "family": "dipole layers between amorphous silica and largely crystalline hafnia", "design": {"dopant": "Nb", "codopant": "Ce", "share": 75}, "added_cations_1e14_per_cm2": {"Ce": 5.44, "Nb": 1.81}, "method": "Learned potentials made this structure. NEP89 quenched the two films, and PET-MAD relaxed them, and then, with every mass set to 25 u, melted the middle of the stack at 5000 K, held it at 3200 K for 4.5 ps, cooled it to 1400 K in 9 ps and then to 100 K, and relaxed it. r²SCAN at 500 eV (PAW, Γ point, dipole correction) then relaxed it for up to 12 steps, towards 0.12 eV/Å. Atoms tagged 0 stayed where the potentials put them, and those tagged 2 moved as one body. The undoped stacks' and crystalline oxides' values were calculated beforehand in the DFT code, with the same PAW files. A threshold shift is the vacuum step of a blank, which is the same stack with a layer of HfO₂, less this stack's.", "check_against_measurements": "This method missed its check: for six elements, differences between mean shifts were 0.32 V off, where 0.25 was allowed and predicting no change gives 0.44. That supports a large change's direction, and not its size. The other quantities are unchecked. No measured shift was compared for Ce. No measured shift was compared for Nb.", "limits": "There is no silicon channel, gate metal or fixed charge, and the layer was put at the interface by hand. The potentials have no explicit long-range electrostatics. PET-MAD's energies favour large dipoles more than r²SCAN's do, so it probably exaggerates differences between layers. The slab's free faces can set its gap. The melt's height is fixed by an assumed volume for each oxide, which the added thickness mostly repeats.", "note": "This is one small glass. Its step scatters from glass to glass by 0.6 to 1.2 V, depending on the layer, so only the mean of many is a prediction. A state's shares are as the DFT code divides it among the atoms, and another division would give other shares.", "zero_of_the_shifts": "The blank only adds HfO₂ to HfO₂, which should shift nothing, yet its vacuum step lies 0.26 ± 0.05 V from that of the stack with no layer, for an unknown cause. So the zero of these shifts is unsure by about that much, and those from the blank were mostly more negative than the measured ones.", "threshold_shift_of_all_cells_V": {"mean": -0.548, "standard_error": 0.058, "cells": 121, "mean_from_the_stack_with_no_layer": -0.285}, "r2SCAN": {"vacuum_step_hafnia_less_silica_eV": 2.1, "slab_gap_eV": 0.917, "highest_filled_state_shares": {"O": 0.93, "Si": 0.0, "Hf": 0.04, "Ce": 0.03, "Nb": 0.0}, "lowest_empty_state_shares": {"O": 0.05, "Si": 0.0, "Hf": 0.0, "Ce": 0.95, "Nb": 0.0}, "threshold_shift_V": -2.984, "largest_force_left_eV_per_angstrom": 0.076, "dopants": {"Ce": {"effective_coordination_number": 4.81, "oxygen_bond_angstrom": 2.224, "share_of_its_oxygens_on_Si": 0.12, "share_of_its_oxygens_on_Hf": 0.71}, "Nb": {"effective_coordination_number": 4.31, "oxygen_bond_angstrom": 1.883, "share_of_its_oxygens_on_Si": 0.11, "share_of_its_oxygens_on_Hf": 0.67}}, "Si_O_Si_bridges": 43, "oxygens_on_one_Si": 9, "O_O_bonds": 0}, "structure_from_the_learned_potentials": {"cell_angstrom": [10.5, 10.5, 30.0], "elements": "O Si O O O O Si O O O Si O O Si O O Si Si Si O O Si O O O Si Si O Si O O O Si O O Si Si O O Si O Si O Si O O O O Si Si O O Si O O Si O O Si O O O O O O O Si O O O Si O O O Hf O O O O O Hf O O Hf O O Hf O O O Hf O O O Hf O O O Hf O Hf O O O O O O O O O O O Hf O O Hf Hf Hf O O Hf O O Hf Hf Hf Hf Hf Hf Hf O O O Hf Hf Hf O O O O O O Hf O Ce O O O O O O O Ce O O Ce O Ce O O O Nb Nb Ce O O O Ce O", "tags": "0100100010110011011101001011001101001001100010000001001000010111011011111122122211121122122121122121112221121222221121222221212221111111211112121111111111111111111111111", "positions_angstrom": [[7.891, 5.193, 6.589], [9.348, 1.7, 10.668], [6.822, 0.282, 8.319], [1.609, 0.13, 8.27], [1.77, 2.028, 10.494], [0.536, 1.276, 6.148], [8.693, 3.921, 7.254], [8.406, 7.182, 8.291], [5.943, 9.515, 12.422], [0.491, 7.145, 8.183], [8.931, 4.6, 10.379], [7.825, 1.742, 10.126], [2.058, 3.404, 5.64], [9.74, 7.282, 9.229], [9.707, 6.049, 10.356], [7.082, 8.859, 10.104], [4.563, 2.6, 8.528], [4.459, 9.952, 11.738], [3.735, 4.718, 13.179], [7.424, 4.758, 10.957], [5.439, 8.671, 8.023], [9.811, 9.241, 11.639], [3.94, 5.146, 5.501], [1.858, 6.798, 5.91], [2.604, 4.727, 9.865], [4.308, 0.776, 6.199], [6.04, 5.526, 11.227], [3.843, 0.79, 12.324], [6.03, 9.64, 9.173], [7.02, 7.79, 6.116], [5.385, 0.641, 14.612], [8.31, 1.908, 14.981], [7.302, 1.797, 8.585], [9.879, 8.65, 10.098], [4.41, 7.724, 5.755], [0.564, 7.515, 6.587], [6.959, 8.498, 11.674], [9.622, 7.086, 5.959], [4.414, 2.258, 5.451], [2.773, 3.273, 10.761], [4.866, 9.105, 18.877], [1.221, 1.483, 9.072], [6.127, 2.892, 8.626], [3.434, 6.524, 6.237], [5.119, 4.776, 12.285], [3.928, 3.719, 7.574], [5.436, 10.142, 5.842], [4.317, 1.161, 7.791], [8.194, 6.815, 6.71], [3.628, 3.622, 5.985], [8.135, 2.38, 7.301], [0.525, 8.631, 12.489], [0.884, 2.815, 6.569], [3.536, 6.479, 7.847], [10.14, 1.367, 9.294], [1.424, 10.497, 6.648], [8.848, 4.271, 8.814], [2.868, 0.084, 5.911], [5.616, 8.594, 6.406], [9.626, 3.283, 11.118], [0.703, 9.109, 6.329], [6.398, 6.992, 11.766], [2.81, 3.615, 12.311], [4.845, 10.157, 10.141], [10.112, 3.799, 6.48], [4.119, 2.743, 10.044], [3.77, 5.436, 9.032], [1.507, 2.741, 8.085], [5.152, 5.625, 9.784], [6.459, 0.335, 17.09], [5.438, 1.56, 17.27], [3.508, 8.662, 11.939], [8.098, 6.279, 18.599], [1.139, 9.034, 18.77], [10.038, 0.719, 23.02], [8.29, 10.102, 22.733], [10.218, 0.975, 20.858], [6.538, 9.78, 24.545], [8.289, 7.379, 22.541], [8.285, 2.129, 22.534], [4.643, 4.257, 16.586], [4.527, 3.828, 18.581], [10.012, 6.291, 20.898], [4.787, 8.633, 24.122], [9.937, 8.743, 20.614], [10.22, 0.349, 17.177], [1.286, 8.635, 24.126], [1.286, 4.856, 22.736], [6.521, 3.581, 20.411], [4.787, 10.104, 22.73], [8.286, 3.38, 24.12], [0.714, 4.329, 16.161], [8.288, 4.854, 22.733], [3.096, 0.948, 20.794], [8.255, 7.395, 20.355], [3.038, 2.088, 24.489], [3.042, 7.339, 24.498], [1.387, 6.293, 18.646], [6.537, 5.968, 23.024], [6.38, 2.938, 16.982], [6.656, 10.224, 19.271], [5.767, 5.848, 16.482], [4.785, 4.855, 22.734], [6.534, 7.34, 24.493], [6.536, 2.088, 24.487], [2.918, 6.198, 20.906], [8.25, 8.918, 18.681], [4.783, 7.38, 22.538], [3.108, 3.558, 20.74], [4.785, 2.129, 22.533], [10.033, 2.087, 24.492], [1.286, 10.104, 22.733], [3.036, 0.719, 23.018], [1.284, 7.382, 22.543], [4.925, 1.209, 18.787], [0.766, 2.354, 17.233], [8.288, 8.632, 24.124], [3.023, 5.01, 19.244], [3.036, 9.781, 24.546], [1.283, 2.132, 22.536], [4.786, 3.38, 24.119], [10.039, 9.779, 24.549], [10.034, 7.337, 24.502], [1.112, 7.526, 20.394], [10.036, 5.97, 23.027], [1.41, 2.403, 20.441], [1.285, 3.382, 24.122], [6.539, 0.717, 23.018], [3.036, 5.97, 23.026], [9.93, 10.238, 19.239], [1.378, 1.089, 18.831], [8.272, 0.977, 19.097], [6.352, 0.959, 20.894], [2.24, 8.03, 13.332], [4.895, 7.634, 20.484], [4.873, 2.511, 20.432], [6.536, 4.528, 24.547], [10.284, 3.58, 20.507], [2.954, 8.675, 20.554], [6.134, 8.368, 15.994], [6.635, 8.768, 20.662], [10.036, 4.527, 24.549], [2.966, 10.091, 19.177], [3.035, 4.528, 24.549], [8.426, 2.8, 20.334], [9.672, 0.415, 11.632], [2.99, 6.124, 13.19], [3.021, 9.579, 17.1], [6.5, 6.324, 20.929], [9.365, 3.0, 17.603], [4.133, 2.076, 16.478], [2.012, 7.348, 15.456], [7.946, 7.029, 16.772], [8.413, 8.72, 12.334], [2.442, 9.705, 14.363], [4.398, 7.674, 16.943], [8.241, 4.918, 15.586], [0.996, 9.513, 16.247], [1.685, 3.532, 18.582], [8.716, 9.035, 15.419], [1.573, 1.414, 15.654], [8.156, 3.224, 16.21], [1.166, 6.011, 16.712], [7.193, 10.193, 14.974], [10.225, 7.199, 16.662], [4.028, 3.952, 14.563], [4.428, 6.584, 18.837], [3.386, 1.291, 14.432], [3.123, 5.476, 16.961]]}, "structure_after_r2SCAN": {"cell_angstrom": [10.5, 10.5, 30.0], "elements": "O Si O O O O Si O O O Si O O Si O O Si Si Si O O Si O O O Si Si O Si O O O Si O O Si Si O O Si O Si O Si O O O O Si Si O O Si O O Si O O Si O O O O O O O Si O O O Si O O O Hf O O O O O Hf O O Hf O O Hf O O O Hf O O O Hf O O O Hf O Hf O O O O O O O O O O O Hf O O Hf Hf Hf O O Hf O O Hf Hf Hf Hf Hf Hf Hf O O O Hf Hf Hf O O O O O O Hf O Ce O O O O O O O Ce O O Ce O Ce O O O Nb Nb Ce O O O Ce O", "tags": "0100100010110011011101001011001101001001100010000001001000010111011011111122122211121122122121122121112221121222221121222221212221111111211112121111111111111111111111111", "positions_angstrom": [[7.891, 5.193, 6.589], [9.338, 1.735, 10.666], [6.822, 0.282, 8.319], [1.609, 0.13, 8.27], [1.773, 2.047, 10.485], [0.536, 1.276, 6.148], [8.693, 3.921, 7.254], [8.406, 7.182, 8.291], [6.04, 9.721, 12.364], [0.491, 7.145, 8.183], [8.91, 4.632, 10.381], [7.822, 1.768, 10.116], [2.058, 3.404, 5.64], [9.74, 7.282, 9.229], [9.722, 6.056, 10.338], [7.063, 8.83, 10.086], [4.563, 2.6, 8.528], [4.537, 10.186, 11.736], [3.635, 4.953, 13.078], [7.407, 4.864, 10.935], [5.439, 8.671, 8.023], [9.789, 9.268, 11.586], [3.94, 5.146, 5.501], [1.858, 6.798, 5.91], [2.622, 4.745, 9.878], [4.308, 0.776, 6.199], [6.022, 5.634, 11.225], [3.958, 1.072, 12.219], [6.03, 9.64, 9.173], [7.02, 7.79, 6.116], [5.34, 0.78, 14.552], [8.28, 2.476, 14.79], [7.302, 1.797, 8.585], [9.856, 8.685, 10.034], [4.41, 7.724, 5.755], [0.564, 7.515, 6.587], [6.944, 8.569, 11.685], [9.622, 7.086, 5.959], [4.414, 2.258, 5.451], [2.79, 3.276, 10.798], [4.908, 9.678, 18.694], [1.221, 1.483, 9.072], [6.127, 2.892, 8.626], [3.434, 6.524, 6.237], [5.029, 4.856, 12.181], [3.928, 3.719, 7.574], [5.436, 10.142, 5.842], [4.317, 1.161, 7.791], [8.194, 6.815, 6.71], [3.628, 3.622, 5.985], [8.135, 2.38, 7.301], [0.538, 8.699, 12.374], [0.884, 2.815, 6.569], [3.536, 6.479, 7.847], [10.138, 1.395, 9.29], [1.424, 10.497, 6.648], [8.848, 4.271, 8.814], [2.868, 0.084, 5.911], [5.616, 8.594, 6.406], [9.592, 3.315, 11.117], [0.703, 9.109, 6.329], [6.326, 7.086, 11.831], [2.75, 3.723, 12.316], [4.876, 10.252, 10.102], [10.112, 3.799, 6.48], [4.12, 2.78, 10.032], [3.77, 5.501, 9.085], [1.507, 2.741, 8.085], [5.181, 5.748, 9.75], [6.595, 0.963, 16.967], [5.546, 2.16, 17.161], [3.601, 8.904, 11.989], [8.142, 6.813, 18.488], [1.154, 9.575, 18.555], [10.066, 1.329, 22.875], [8.318, 10.712, 22.588], [10.284, 1.576, 20.713], [6.566, 10.39, 24.4], [8.317, 7.989, 22.396], [8.313, 2.739, 22.389], [4.68, 4.812, 16.462], [4.554, 4.383, 18.429], [10.036, 6.893, 20.741], [4.815, 9.243, 23.977], [9.994, 9.35, 20.473], [10.226, 0.896, 17.008], [1.314, 9.245, 23.981], [1.314, 5.466, 22.591], [6.509, 4.182, 20.297], [4.815, 10.713, 22.586], [8.314, 3.99, 23.975], [0.733, 4.806, 15.958], [8.316, 5.464, 22.589], [3.14, 1.532, 20.602], [8.291, 7.992, 20.23], [3.066, 2.698, 24.344], [3.07, 7.949, 24.353], [1.43, 6.817, 18.539], [6.565, 6.578, 22.88], [6.464, 3.556, 16.884], [6.703, 10.819, 19.157], [5.765, 6.435, 16.288], [4.813, 5.465, 22.589], [6.562, 7.95, 24.348], [6.564, 2.698, 24.342], [2.98, 6.812, 20.753], [8.294, 9.464, 18.54], [4.811, 7.99, 22.393], [3.121, 4.148, 20.604], [4.813, 2.739, 22.389], [10.062, 2.696, 24.348], [1.314, 10.714, 22.588], [3.065, 1.329, 22.874], [1.312, 7.992, 22.398], [5.001, 1.779, 18.645], [0.81, 2.888, 17.07], [8.316, 9.242, 23.979], [3.069, 5.572, 19.128], [3.064, 10.391, 24.401], [1.312, 2.741, 22.391], [4.814, 3.99, 23.974], [10.067, 10.389, 24.404], [10.062, 7.947, 24.357], [1.144, 8.104, 20.255], [10.064, 6.58, 22.882], [1.421, 2.982, 20.297], [1.313, 3.992, 23.977], [6.567, 1.327, 22.873], [3.064, 6.58, 22.881], [9.971, 10.838, 19.118], [1.386, 1.639, 18.672], [8.321, 1.549, 18.992], [6.372, 1.558, 20.749], [2.238, 8.295, 13.303], [4.934, 8.222, 20.353], [4.889, 3.082, 20.31], [6.564, 5.138, 24.402], [10.337, 4.176, 20.278], [2.972, 9.281, 20.362], [6.368, 8.942, 16.006], [6.659, 9.376, 20.53], [10.064, 5.137, 24.405], [2.991, 10.676, 18.997], [3.063, 5.138, 24.404], [8.432, 3.43, 20.226], [9.632, 0.438, 11.609], [2.895, 6.349, 12.93], [3.058, 10.133, 16.883], [6.524, 6.932, 20.765], [9.409, 3.524, 17.418], [4.268, 2.589, 16.304], [2.066, 7.745, 15.31], [8.058, 7.571, 16.665], [8.432, 8.688, 12.281], [2.262, 10.081, 14.192], [4.469, 8.268, 16.841], [8.304, 5.499, 15.44], [0.889, 9.923, 16.147], [1.761, 4.09, 18.369], [8.968, 9.553, 15.242], [1.613, 1.932, 15.505], [8.207, 3.798, 16.039], [1.23, 6.43, 16.626], [7.349, 10.709, 14.963], [10.338, 7.691, 16.54], [3.976, 4.39, 14.522], [4.48, 7.157, 18.68], [3.422, 1.533, 14.429], [3.166, 6.039, 16.828]]}, "run_times": ["melt and quench of 2 cells with the learned potential PET-MAD, 64 runs (169 atoms): 2,095 to 5,695 s each on 4 vCPUs (AMD EPYC, Intel Xeon).", "r²SCAN relaxation, 127 runs (169 atoms): 546 to 6,864 s each on 16 vCPUs (AMD EPYC, Intel Xeon).", "HSE06 single point, 4 runs (169 atoms): 672 to 1,962 s each on 16 vCPUs (AMD EPYC, Intel Xeon).", "r²SCAN relaxation, with no result as it passed its time limit: 21,604 s on 16 vCPUs (Intel Xeon)."]}